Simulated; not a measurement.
{"formula": "Ca2Nb2O7", "space_group": "P2_1", "property": "quasiparticle band gap", "method": {"name": "G₀W₀ from r²SCAN, without phonons or spin–orbit coupling, but for the values that name the coupling", "program": "dft", "known_error": "In our tests on 47 oxides of early transition metals, G₀W₀ from r²SCAN was nearly always too wide: by 0.3 eV on average against ten band gaps, and by 1.2 against 37 edges of absorption. With Ti, V or Cr that is probably partly because our basis is incomplete."}, "notes": ["For the gap with spin–orbit coupling, each band edge is moved as the coupling moves it in r²SCAN.", "Excitons absorb light below this gap: by some tens of meV in a covalent semiconductor, by up to several tenths of an eV in an oxide, and by 1 to 4 eV where molecular ions or separate groups, such as NO₂⁻ or VO₄³⁻, hold them.", "The DFT code gives the quasiparticle levels, and our own scripts extrapolate them in plane waves and k-points and interpolate them onto a denser mesh of k-points.", "Coordinates of k are in the reciprocal axes of the conventional cell."], "caution": "Some of these results are doubtful; see the notes after them.", "structure": {"cell": {"a": 7.677, "b": 5.484, "c": 13.432, "beta": 98.31}, "sites": [["Ca", "2a", 0.1398, 0, 0.0661], ["Ca", "2a", 0.23, 0.4196, 0.4144], ["Ca", "2a", 0.2829, 0.9034, 0.6233], ["Ca", "2a", 0.3581, 0.4278, 0.8982], ["Nb", "2a", 0.0323, 0.4177, 0.616], ["Nb", "2a", 0.0784, 0.9368, 0.823], ["Nb", "2a", 0.4119, 0.4411, 0.1742], ["Nb", "2a", 0.4739, 0.9171, 0.382], ["O", "2a", 0.0163, 0.0981, 0.6807], ["O", "2a", 0.05, 0.6866, 0.52], ["O", "2a", 0.0731, 0.206, 0.9047], ["O", "2a", 0.1171, 0.611, 0.7244], ["O", "2a", 0.1358, 0.716, 0.9269], ["O", "2a", 0.1729, 0.3327, 0.1941], ["O", "2a", 0.2225, 0.9837, 0.3899], ["O", "2a", 0.2716, 0.3151, 0.5873], ["O", "2a", 0.3269, 0.0067, 0.8022], ["O", "2a", 0.3664, 0.7328, 0.1149], ["O", "2a", 0.4128, 0.2374, 0.0617], ["O", "2a", 0.4277, 0.5947, 0.3215], ["O", "2a", 0.4608, 0.6849, 0.5213], ["O", "2a", 0.4964, 0.608, 0.7274]], "relaxed_in": "r²SCAN", "starting_structure": "a calculated one from the Materials Project"}, "values": {"band_gap_eV": 5.1, "gap_type": "direct, or nearly so", "valence_top_at": "Γ", "conduction_bottom_at": "Γ", "least_direct_gap_eV": 5.1, "numerical_error_eV": 0.07, "quasiparticle_weight_at_valence_top": 0.75, "quasiparticle_weight_at_conduction_bottom": 0.79, "gap_between_the_same_states_in_r²SCAN_eV": 3.6, "gap_between_the_same_states_with_bare_exchange_eV": 13.9, "band_gap_with_spin_orbit_eV": 5.1, "least_direct_gap_with_spin_orbit_eV": 5.1}, "measured": ["Measured on Ca2Nb2O7 (phase not stated): band gap 4.3 eV (powder)."], "ground_state": {"method": "r²SCAN", "program": "dft", "energy_above_hull_meV_per_atom": 0, "band_gap_eV": 3.6, "magnetic_order": "none"}, "notes_on_the_results": {"notes": ["Other k-points, in another valley or along a flat band, lie so near an edge in energy that whether the gap is direct is too close to tell. Taken at face value, the valence band is 0.03 eV lower at a point near k = (0, 0.25, 0.5) than at Γ.", "On 12 k-points, with the screening and the empty bands cut off at 100 eV, G₀W₀'s gap is an unconverged 4.89 eV. Extrapolating the mesh, from 6 and 12 points, changes that by 0.00 eV. Extrapolating the basis, by runs with harder PAW files and cutoffs of up to 260 eV on a coarser mesh, and by a remainder that is fitted to higher cutoffs in small cells, changes it by +0.22 eV. The numerical error is about ±0.07 eV, mostly from the basis.", "Spin–orbit coupling changes r²SCAN's gap by under 0.02 eV."]}, "run_times": {"this_property": ["G₀W₀@r²SCAN quasiparticle energies with their ground state, 2 runs (44 atoms): 95 s (6 k-points, 1,447 bands, 100 eV screening cutoff) and 95 s (2 k-points, 2,869 bands, 165 eV screening cutoff) on 16 vCPUs (AMD EPYC).", "G₀W₀@r²SCAN quasiparticle energies with their ground state, 2 runs (44 atoms): 3.2 min (12 k-points, 1,447 bands, 100 eV screening cutoff) and 11 min (2 k-points, 5,503 bands, 260 eV screening cutoff) on 60 vCPUs (Intel Xeon).", "G₀W₀@r²SCAN quasiparticle energies with their ground state, 2 runs (44 atoms, 2 k-points): 95 s (1,447 bands, 100 eV screening cutoff) and 2.6 min (1,543 bands, 105 eV screening cutoff) on 4 vCPUs (AMD EPYC).", "r²SCAN single point with band energies (44 atoms, 18 k-points, bands at 6 k-points): 68 s on 4 vCPUs (Intel Xeon Platinum 8488C).", "r²SCAN+SOC single point with band energies (44 atoms, 18 k-points, with a search for the band edges over many further k-points): 59 s on 16 vCPUs (AMD EPYC).", "Together these used 16 vCPU-hours."]}}